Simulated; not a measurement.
{"formula": "In4AsP3", "space_group": "P-43m", "property": "point defect", "of": {"defect": "Se on P's site"}, "method": {"name": "DD-RSH-CAM supercell at one k-point, with the atoms relaxed from where r²SCAN+rVV10 left them after a search in PBEsol, and corrected for its size, with r²SCAN+rVV10's changes of energy in a larger supercell of 96 atoms", "program": "VASP 6.6.1, with our DFT code for the band gap and the permittivities, and pydefect 0.10.1 for the correction", "known_error": "Seventeen donors' levels were 0.19 eV from measured ones on average, but the six deeper than 0.1 eV were 0.4 off and the worst 1.7; those tests had no larger supercell and no relaxation in the hybrid."}, "notes": ["Charges from +3 to −3 were calculated, in a supercell of 48 atoms whose images lie 10.3 Å apart. There, at one mean-value k-point, away from Γ, VASP relaxed 22 defect structures with PBEsol, and then, with r²SCAN+rVV10, the best at each charge that the defect held. A relaxation stops, often at its first step in the second functional, once it is predicted to gain under 4 meV more in the first or 8 meV in the second, and that gain is counted. One that runs out of steps may have up to 50 meV left. The size correction (after Kumagai and Oba) uses a static permittivity of 13.1.", "A DX centre isn't ruled out, since the search has missed that deep state of charge −1 in other such donors. Only the nearest neighbours are listed, so longer bonds may be left out.", "A shallow level's depth isn't the hybrid's own, since the model takes its mass and permittivity from the study in r²SCAN."], "caution": "The crystal's structure or ground state is in some doubt; see the notes after the results.", "structure": {"cell": {"a": 5.934}, "sites": [["In", "4e", 0.2539, 0.2539, 0.2539], ["As", "1a", 0, 0, 0], ["P", "3c", 0, 0.5, 0.5]], "relaxed_in": "r²SCAN+rVV10", "starting_structure": "an ordered model of a disordered alloy, made by putting other elements into a structure from the Materials Project or the Crystallography Open Database and relaxing it with the learned potential PET-OMat"}, "values": {"host_band_gap_eV": 1.18, "stable_charges": [1, 0], "further_charges_may_be_stable": true, "transition_levels": [{"charges": "+1/0", "above_valence_band_eV": 1.18, "below_conduction_band_eV": 0.0, "kind": "shallow donor"}]}, "ground_state": {"method": "r²SCAN+rVV10", "program": "our DFT code", "energy_above_hull_meV_per_atom": 4, "magnetic_order": "none"}, "notes_on_the_results": {"notes": ["VASP then relaxed the perfect cell and six of the defect's structures in DD-RSH-CAM, on the same lattice but without dispersion forces. The perfect cell's atoms hardly moved. The valence-band top is the perfect cell's highest level, moved by r²SCAN's step from its k-point to the true top, and the gap of 1.2 eV is DD-RSH-CAM's by our DFT code. DD-RSH-CAM's share of exact exchange falls from 100% at short range to 10% at long range, which is the inverse of the crystal's electronic permittivity, and is half way between at 0.4 Å.", "With r²SCAN+rVV10, VASP also relaxed the states that are stable or nearly so in a larger supercell, of 96 atoms whose images lie 14.5 Å apart, and corrected them likewise. That changed their energies by −0.01 eV at +1. DD-RSH-CAM wasn't run in that cell, and its energies at those charges are given the same changes.", "As the Fermi level rises through the gap, the defect's charge goes from +1 to 0. (+1/0) is shallow: no deeper state of its electron was found, and a hydrogen-like model with a calculated band mass of 0.083 free-electron masses binds it by under 0.01 eV. No negative state was found to be stable in the gap.", "Counting from the valence-band top, the study from r²SCAN+rVV10's energies, in HSE06's gap of 1.1 eV, has (+1/0) shallow, under 0.01 eV from the conduction-band bottom by a hydrogen-like model.", "At a charge of +1, it has 4 In at 2.71 Å, where P had 4 In at 2.56 Å.", "The defect's own relaxation in DD-RSH-CAM gained 0.01 eV at +3, 0.00 eV at +1, 0.00 eV at 0, 0.01 eV at −1, 0.01 eV at −2 and 0.02 eV at −3.", "The remaining notes are on the crystal's structure and ground state.", "At its size, the gap in r²SCAN+rVV10 is typically 20 to 40% too narrow, by our tests, and can be under half the real one."]}, "run_times": {"this_property": ["Our DFT code, r²SCAN DFPT permittivity and Born charges with their ground state (8 atoms, 108 k-points, 108-point k-mesh for the density and further k-points of its own for the field's response): 52 s on 4 vCPUs (AMD EPYC).", "Our DFT code, RPA@r²SCAN dielectric matrix at one q-point with its ground state (8 atoms, 4 k-points, 872 empty bands, 150 eV screening cutoff): 10 s on 16 vCPUs (AMD EPYC).", "Our DFT code, DD-RSH-CAM single point (8 atoms, 5×5×5 k-mesh): 33 s on 16 vCPUs (AMD EPYC).", "Our DFT code, r²SCAN single point, 2 runs (8 atoms): 5 s (54 k-points) and 9 s (256 k-points) on 4 vCPUs (AMD EPYC).", "Our DFT code, r²SCAN single point with band energies, 3 runs (8 atoms): from 7 s (108 k-points, bands at 3 k-points) to 14 s (108 k-points, bands at 51 k-points) on 4 vCPUs (AMD EPYC), summing to 28 s.", "Our DFT code, HSE06 single point (8 atoms, 5×5×5 k-mesh): 20 s on 16 vCPUs (AMD EPYC).", "Our DFT code, r²SCAN DFPT Γ-point phonons, permittivity and Born charges with their ground state (8 atoms, 108 k-points, 108-point k-mesh for the density and further k-points of its own for the field's response): 34 s on 16 vCPUs (AMD EPYC).", "pydefect, finite-size charge corrections, 30 runs: 2 to 4 s each on 4 vCPUs, summing to 69 s.", "Its runs, timed or not, include those on the perfect crystal, and the semilocal search for the defect's structures."]}}